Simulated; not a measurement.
{"step": "CH3C(O)NCH2* + O* → CH3C(O)NCH* + OH*", "face": "Co(0001)", "about": "Part of a network of reactions for the thermal atomic layer deposition of Co on itself. The slab was cut from the crystal at rev-vdW-DF2's lattice (a = 2.478, c = 4.003 Å), and is 6.0 Å thick, with its lowest 50% of atoms held. It's a magnet in rev-vdW-DF2, with up to 1.7 μB on an atom, and the learned potentials that proposed its structures take no spin. In rev-vdW-DF2's tests of this slab with Cl, CO and an adatom, a finer k-mesh than the energies' moved an energy of adsorption by up to 0.02 eV (1.2%), a wider cell (where the site was the same) by 0.01 eV (0.7%), and more held layers by 0.02 eV (0.9%), where the percentages are of those energies' mean size. r²SCAN+rVV10 makes the clean slab a stronger magnet than rev-vdW-DF2 does (1.80 μB an atom against 1.67), and can stand apart on it: counted from CH₄ and H₂, it puts a C atom 0.67 eV higher, against at most 0.13 on the pure metals without spin.", "method": "Plane-wave PAW DFT in our DFT code. rev-vdW-DF2 made the structures and vibrations, from starts that learned potentials proposed, and r²SCAN+rVV10, optB88-vdW and RPBE are single points on those structures. optB88-vdW is close kin to rev-vdW-DF2, so their agreement shows little, and RPBE has no dispersion, so it binds large fragments too weakly. A star marks what is adsorbed. Each fragment is alone in its cell on a clean face, where a film that grows is crowded and rough. Energies are electronic, with no zero-point energy unless they say so. The slab is Co64, with its lowest 32 atoms held, in a cell of 0.85 nm² by 22.5 Å, with a dipole correction. Its k-mesh is 2×2 shifted for structures and 3×3 shifted for energies, which are extrapolated from a Gaussian smearing of 0.2 eV. Each energy had a search for lower electronic states. rev-vdW-DF2's also tested for a magnet, and the other methods have spin only where it found one. Wavenumbers are with the slab held still, so by the reduced mass the stretch of a bond to one of its atoms is too low, by up to about half where that atom is much the lighter. Reactants and products are each at their lowest found, and apart, from runs that aren't among those timed here. Atoms count as bonded within 1.22 times the sum of their covalent radii plus 0.1 Å, and hollows of different stacking aren't told apart.", "search": "The learned potential PET-MAD began 18 scans and 40 guesses with the bonds half made, and refined the lowest, which it also tried at 24 other places. Another learned potential climbed from 32 copies of the lowest tops. DFT tried 4 of the lowest paths, and a lower one may exist. Moves between sites and conformers are taken to be faster than the step. One calculator jumped between all these structures, which is the likely cause of any warning on its trajectory's energy.", "known_errors": ["Against 15 barriers of small molecules on Ru, Rh, Ir and NiAl, derived from measurements (three are those of functionals that match molecular beams, one of them RPBE), the mean absolute error was 0.41 eV (46% of the mean size) in rev-vdW-DF2, 0.50 (55%) in r²SCAN+rVV10, 0.35 (39%) in optB88-vdW and 0.16 (18%) in RPBE. On average rev-vdW-DF2 put the 7 from the gas 0.56 eV (77%) too low, the 5 splittings on the surface 0.29 eV (31%) too low and the 3 recombinations 0.28 eV (22%) too high. In rev-vdW-DF2, 29 differences between them of over 0.2 eV (0.87 on average) were 58% off, and 86% had the right sign. So rev-vdW-DF2 missed our pass mark (0.2 eV and 25%, with differences under 50% off and 85% right in sign). RPBE met it. Trends between faces are barely tested. No measured case had a halogen, a precursor or a large ligand, or was on Mo or a silicide.", "A random 162 steps were searched again on PET-MAD alone, about three times as hard and from another seed. In rev-vdW-DF2 its top was over 0.1 eV lower (about 14% of a typical barrier) in 24, and that much higher in 11. Only 10 of the lower ones were converged saddles that lead to the products, and those were at most 0.5 eV lower.", "As a test of the program alone, VASP made r²SCAN+rVV10 single points on the same structures for 1099 steps of smaller fragments without spin. Its barriers differed from our DFT code's by a mean 0.004 eV (0.6% of their mean size), and by at most 0.03."], "outcome": "The top is a saddle that was converged on DFT's forces, with a negative curvature along its mode. DFT relaxations from its two sides gave the structures before and after it. Those could stop at 0.05 eV/Å, so either may be a shelf and no true minimum.", "top_above_the_reactants_eV": {"rev-vdW-DF2": 1.1, "r²SCAN+rVV10": 0.9, "optB88-vdW": 1.2, "RPBE": 1.13, "range": "0.30 eV, 28% of their mean size (0.30 eV without RPBE)"}, "reaction_energy_eV": {"rev-vdW-DF2": 0.23, "r²SCAN+rVV10": 0.02, "optB88-vdW": 0.31, "RPBE": 0.28, "range": "0.29 eV, 138% of their mean size (0.29 eV without RPBE)", "signs": "too near zero to tell"}, "rates": {"about": "By transition-state theory, at kT/h over the highest in free energy of the top and the two sides, with no tunnelling, diffusion or count of equivalent paths. Where two fragments meet, a constant is per site, and is to be multiplied by both coverages. The adsorbate's atoms vibrate harmonically on a rigid slab, with imaginary modes and those under 50 cm⁻¹ raised to that, which understates the entropy of what is loosely bound.", "°C": [200, 300, 400], "forward": {"rev-vdW-DF2_zero_point_change_to_the_top_eV": -0.15, "rev-vdW-DF2_prefactor_over_the_top_at_300_°C_per_s": "7.8e+12", "log10_rate_constant_per_s": {"rev-vdW-DF2": [2.8, 4.6, 5.9], "r²SCAN+rVV10": [4.9, 6.3, 7.4], "optB88-vdW": [1.6, 3.7, 5.1], "RPBE": [2.4, 4.3, 5.6], "range": [3.3, 2.6, 2.3], "range_without_RPBE": [3.3, 2.6, 2.3]}}, "backward": {"rev-vdW-DF2_zero_point_change_to_the_top_eV": -0.12, "rev-vdW-DF2_prefactor_over_the_top_at_300_°C_per_s": "3.8e+12", "log10_rate_constant_per_s": {"rev-vdW-DF2": [4.7, 6.0, 7.0], "r²SCAN+rVV10": [4.4, 5.8, 6.8], "optB88-vdW": [4.3, 5.7, 6.8], "RPBE": [4.8, 6.1, 7.1], "range": [0.5, 0.4, 0.3], "range_without_RPBE": [0.4, 0.3, 0.2]}}}, "in_rev-vdW-DF2": {"apart": {"CH3C(O)NCH2*": "C to 1 Co; N to 2 Co; O to 1 Co", "O*": "O to 3 Co", "CH3C(O)NCH*": "C to 2 Co; N to 2 Co; O to 1 Co", "OH*": "O to 3 Co"}, "along_the_path": {"before": {"eV_against_the_top_on_the_structures_mesh": -0.75, "parting_C1–H2_Å": 1.1, "forming_H2–O11_Å": 2.16, "bonded": "C to 2 Co; N to 2 Co; O to 1 Co; O to 3 Co"}, "top": {"eV_against_the_top_on_the_structures_mesh": 0.0, "parting_C1–H2_Å": 1.46, "forming_H2–O11_Å": 1.24, "bonded": "C to 2 Co; H to 1 Co; N to 2 Co; O to 1 Co; O to 3 Co"}, "after": {"eV_against_the_top_on_the_structures_mesh": -0.48, "parting_C1–H2_Å": 2.43, "forming_H2–O11_Å": 0.98, "bonded": "C to 2 Co; N to 2 Co; O to 1 Co; O to 2 Co"}}, "at_the_top": {"bonds_to_the_slab_Å": {"C1–Co(s)": [2.02, 2.1], "H2–Co(s)": [1.82], "N4–Co(s)": [2.0, 2.01], "O10–Co(s)": [2.06], "O11–Co(s)": [1.9, 1.91, 2.18]}, "own_bonds_Å": {"C1–N4": 1.4, "N4–C5": 1.38, "C5–C6": 1.49, "C5–O10": 1.25, "H2–O11": 1.24}, "bader_charge_e": -1.48, "bader_charges_e": {"C1": -0.03, "N4": -1.17, "C5": 1.25, "C6": 0.02, "O10": -1.12, "O11": -1.0}, "work_function_eV": {"clean": 5.21, "with_it": 4.17}, "d_band_centre_of_the_bonded_atoms_when_clean_eV": -1.39, "moment_of_the_cell_μB": {"clean": 106.89, "with_it": 106.32}, "largest_move_of_a_slab_atom_Å": 0.12, "wavenumbers_cm-1": "1500i 59 117 133 146 193 213 256 291 341 400 449 515 538 572 623 723 821 972 1003 1109 1140 1190 1270 1344 1404 1407 1422 1516 2941 2962 3003 3069", "structure_Å": "C1 0.00 0.00 1.69; H2 -0.35 -1.42 1.73; H3 -0.51 0.56 2.49; N4 1.39 0.09 1.64; C5 2.22 0.71 2.55; C6 1.81 0.81 3.98; H7 2.65 1.16 4.58; H8 0.98 1.53 4.07; H9 1.44 -0.16 4.35; O10 3.32 1.16 2.14; O11 -0.46 -2.61 1.38; Co(s) -0.58 -0.93 -0.01; Co(s) 0.71 1.18 0.10; Co(s) 2.05 -0.94 0.04; Co(s) 3.31 1.22 0.08; Co(s) 0.81 -3.13 0.08; Co(s) -1.77 -3.13 0.09"}}, "run_times": ["a search for a fragment's poses with the learned potential PET-MAD (74 atoms): 1,309 s on 16 vCPUs (AMD EPYC).", "a search for a step's saddles with the learned potential PET-MAD (75 atoms): 1,497 s on 16 vCPUs (Intel Xeon).", "rev-vdW-DF2 search for a saddle and its ends in our DFT code, with the learned potential PET-MAD choosing the steps, 2 runs (75 atoms): 1,827 to 2,091 s each on 16 vCPUs (AMD EPYC, Intel Xeon).", "rev-vdW-DF2 relaxation of a slab in our DFT code (64 atoms): 82 s on 16 vCPUs (Intel Xeon).", "rev-vdW-DF2 single point on a slab in our DFT code, with a search for lower electronic states, 3 runs (64 to 75 atoms): 138 to 333 s each on 16 vCPUs (Intel Xeon).", "r²SCAN+rVV10 single point on a slab in our DFT code, with a search for lower electronic states, 2 runs (64 to 75 atoms): 241 to 520 s each on 16 vCPUs (AMD EPYC, Intel Xeon).", "optB88-vdW single point on a slab in our DFT code, with a search for lower electronic states, 2 runs (64 to 75 atoms): 277 to 382 s each on 16 vCPUs (Intel Xeon).", "RPBE single point on a slab in our DFT code, with a search for lower electronic states, 2 runs (64 to 75 atoms): 124 to 154 s each on 16 vCPUs (AMD EPYC).", "searches for saddles and their ends with a learned potential, and not DFT (75 atoms): 26 s on one shared H100.", "rev-vdW-DF2 force constants of an adsorbate by finite differences in our DFT code, 2 runs (75 atoms): 757 to 1,134 s each on 16 vCPUs (AMD EPYC, Intel Xeon)."]}